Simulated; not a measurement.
{"formula": "FePdAl2", "space_group": "P4/mmm", "property": "orbital make-up of the electronic states", "method": {"name": "r²SCAN, with Löwdin's projections of the states", "program": "our DFT code", "known_error": "In our tests on 61 crystals, our DFT code and VASP agreed within 0.05 eV on a centre and 1 point on a share nine times in ten, but another choice of orbitals often changes a share by 10 to 60% of itself, and typically moves a centre by 0.1 eV, or by 0.3 for an early metal's d and 0.7 for a metal's p."}, "notes": ["Our DFT code projects the states on free atoms' orbitals, made orthogonal by Löwdin's method, and our own script averages over energy, so counts and shares are approximate.", "A shell's centre is the mean energy of the middle 80% of its filled states, over all its element's atoms, and its marks are the means around their 10% and 90% points. Its count includes its share of the bonds, so a formally empty shell has one too.", "Energies are from the Fermi level, and states are counted down to −12 eV, or −17 for Al 3p. A shell may have gaps between its marks, so its centre is a mean and needn't be a level. Weight in a distant band can pull a mark far out, and the centre too.", "Densities of states are of both spins, and are converged to about 5%, except beside narrow peaks and in dips. Those at the Fermi level are averaged over about 0.1 eV, so beside a steep edge they take in its tail.", "The rest of the states lies in shells that aren't named, such as most elements' outer s, or in no orbital, as between the atoms. Most metals' empty p shells aren't projected on, so their neighbours' counts and shares take in part of that weight.", "The remaining notes are on the crystal's structure and ground state.", "r²SCAN puts the magnetic metals Cr, Fe and Co too low in energy beside many of their compounds, so one that has been made can seem unstable, most of all where that element is among its competing phases.", "r²SCAN can give a metal moments that are too large, or that the real one lacks, and can choose the wrong order."], "caution": "The crystal's structure or ground state is in some doubt; see the notes after the results.", "structure": {"cell": {"a": 2.936, "c": 6.029}, "sites": [["Fe", "1a", 0, 0, 0], ["Pd", "1b", 0, 0, 0.5], ["Al", "2h", 0.5, 0.5, 0.2244]], "relaxed_in": "r²SCAN", "starting_structure": "a calculated one from the Open Quantum Materials Database"}, "values": {"filled_shells": {"Fe 3d": {"electrons_per_atom": 7.1, "centre_eV": -1.59, "lower_mark_eV": -3.7, "upper_mark_eV": -0.4}, "Pd 4d": {"electrons_per_atom": 9.4, "centre_eV": -4.03, "lower_mark_eV": -6.0, "upper_mark_eV": -2.1}, "Al 3p": {"electrons_per_atom": 2.3, "centre_eV": -4.06, "lower_mark_eV": -7.8, "upper_mark_eV": -1.0}}, "states_at_the_fermi_level_per_eV_per_atom": 0.25, "mean_states_per_eV_per_atom_in_ranges_from_the_fermi_level": {"−1.5 to 0 eV": 0.85, "−0.3 to 0 eV": 0.38, "0 to 0.3 eV": 0.24, "0 to 1.5 eV": 0.3}, "shares_at_the_fermi_level_percent": {"Fe 3d": 46, "Al 3p": 25, "Pd 4d": 16, "the rest": 13}, "states_at_the_fermi_level_per_eV_per_atom_of_its_element": {"Fe 3d": 0.45, "Pd 4d": 0.16, "Al 3p": 0.12}}, "ground_state": {"method": "r²SCAN", "program": "our DFT code", "energy_above_hull_meV_per_atom": 10, "magnetic_order": "antiferromagnetic"}, "notes_on_the_results": {"notes": ["Within 1.5 eV of the Fermi level the density of states, per eV and atom and averaged over about 0.1 eV, is highest (1.22) at −0.60 eV. It stays above half of that from −1.58 to −0.28 eV, which reaches beyond those 1.5 eV. Within 1.5 eV of the Fermi level it is lowest (0.22) at +0.55 eV.", "The remaining notes are on the crystal's structure and ground state.", "Learned potentials relaxed some other structures of this formula and put them higher, and DFT didn't calculate them, so one may still be lower."]}, "run_times": {"this_property": ["Our DFT code, r²SCAN single point with density of states (8 atoms, 486 k-points, 2,816-point k-mesh for the density of states, spin-polarised): 16 s on 16 vCPUs (AMD EPYC)."]}}